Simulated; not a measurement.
{"formula": "TiSnO4", "space_group": "Cm", "property": "second-order optical susceptibility", "method": {"name": "r²SCAN perturbation theory to third order, for the electrons at low frequency with the ions held", "program": "The DFT code, with our own scripts for the figures over directions", "known_error": "In our tests on 17 crystals with gaps over 1.5 eV in r²SCAN, a main entry was typically 15% from the one measured with infrared light and at worst 3 times it, in NaNO₂, and small entries were far rougher."}, "notes": ["The response has local fields but no excitons, and keeps r²SCAN's own gap, which is about 2.4 eV on its k-mesh, though a mesh can miss the band edges.", "d is half of χ⁽²⁾, in Voigt's notation with x along a, y along b and z normal to both. Symmetry, and Kleinman's at low frequency, gives the entries that aren't listed, and all change sign in the inverted crystal.", "A powder's d is Kurtz and Perry's root mean square over orientations, which ignores phase matching. The largest d is a size, without its sign.", "Where a cation has a lone pair, as Pb, Bi and Sn can, r²SCAN can greatly overstate the polar distortion, as it did in PbTiO₃ and Sn₂P₂S₆.", "The values leave out spin–orbit coupling.", "The remaining notes are on the crystal's structure and ground state.", "The gap in r²SCAN is typically 20 to 30% too narrow, by our tests."], "values": {"powder_d_pm_per_V": 3.64, "largest_d_with_pump_and_harmonic_polarised_alike_pm_per_V": 6.6, "light_polarised_for_that_d": "at θ = 22° from z and φ = 0° from x", "d_pm_per_V": {"d33": -5.12, "d32": -2.47, "d11": 2.24, "d13": -2.24, "d31": -1.21, "d12": 0.78}, "refractive_indices_for_light_polarised": {"at θ = 46° from z and φ = 180° from x": 2.163, "along b": 2.251, "at θ = 44° from z and φ = 0° from x": 2.376}, "miller_ratio_pm_per_V": 0.052}, "structure": {"cell": {"a": 9.078, "b": 6.603, "c": 7.346, "beta": 112.33}, "sites": [["Ti", "2a", 0, 0, 0], ["Ti", "2a", 0.02, 0, 0.5073], ["Ti", "2a", 0.3414, 0, 0.8175], ["Sn", "2a", 0.343, 0, 0.317], ["Sn", "2a", 0.6761, 0, 0.1499], ["Sn", "2a", 0.6811, 0, 0.6532], ["O", "2a", 0.1153, 0, 0.7772], ["O", "2a", 0.2446, 0, 0.5303], ["O", "2a", 0.4383, 0, 0.1052], ["O", "2a", 0.5667, 0, 0.8463], ["O", "2a", 0.7909, 0, 0.4534], ["O", "2a", 0.9136, 0, 0.1893], ["O", "4b", 0.0144, 0.297, 0.4802], ["O", "4b", 0.1692, 0.1922, 0.1442], ["O", "4b", 0.351, 0.3019, 0.829]], "relaxed_in": "r²SCAN", "starting_structure": "a calculated one from the Materials Project"}, "ground_state": {"method": "r²SCAN", "program": "dft", "energy_above_hull_meV_per_atom": 34, "magnetic_order": "none"}, "notes_on_the_results": {"notes": ["Miller's ratio is the powder's d over the cube of the mean linear susceptibility. The run bounds its own numerical error at 0.01 pm/V in an entry of d.", "The remaining notes are on the crystal's structure and ground state.", "Another structure of this formula, one from the Materials Project in space group Cmmm, lies 9 meV per atom below the crystal."]}, "run_times": {"this_property": ["r²SCAN DFPT Raman tensors and χ⁽²⁾ with their ground state (18 atoms, 48 k-points, further k-points of its own for the field's response): 2.0 min on 16 vCPUs (AMD EPYC)."]}}